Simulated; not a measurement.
{"formula": "Pd8CuAl2", "space_group": "C2/m", "property": "Bader charges", "method": {"name": "r²SCAN, with Bader's analysis of the density", "program": "our DFT code", "known_error": "In our tests on over 100 crystals, our DFT code's and VASP's mean charges of an element differed by 0.01 e in the median, and by about 0.3 e at most, in perchlorates, where our DFT code's match a calculation with all the electrons."}, "notes": ["Sites are numbered by element in the order of the structure's list, and are given only where an element's atoms differ by 0.05 e or more.", "A Bader charge is not an oxidation state: in a salt it's usually smaller, and in an alloy it also counts how the atoms share the space.", "Our own script averages the atoms' charges, and gives any maximum of the density on a bond between two like atoms of a non-metal or metalloid to those atoms.", "Electrons between the atoms, as in an electride, count as an atom's unless the density has a maximum there."], "structure": {"cell": {"a": 13.437, "b": 4.046, "c": 6.149, "beta": 108.81}, "sites": [["Pd", "4i", 0.1038, 0, 0.4632], ["Pd", "4i", 0.1759, 0, 0.9285], ["Pd", "4i", 0.3476, 0, 0.7862], ["Pd", "4i", 0.4583, 0, 0.2666], ["Cu", "2a", 0, 0, 0], ["Al", "4i", 0.2815, 0, 0.3437]], "relaxed_in": "r²SCAN", "starting_structure": "a calculated one from the Alexandria database"}, "values": {"mean_charges_e": {"Pd": -0.52, "Cu": 0.26, "Al": 1.97}, "charges_of_unlike_sites_e": {"Pd1": -0.61, "Pd2": -0.49, "Pd3": -0.67, "Pd4": -0.32}, "mean_basin_volumes_Å3": {"Pd": 16.9, "Cu": 11.8, "Al": 5.8}}, "ground_state": {"method": "r²SCAN", "program": "our DFT code", "energy_above_hull_meV_per_atom": 33, "magnetic_order": "none"}, "run_times": {"this_property": ["Our DFT code, r²SCAN single point with Bader charges (11 atoms, 576 k-points): 18 s on 16 vCPUs (AMD EPYC)."]}}